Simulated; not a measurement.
{"formula": "LiAgF4", "space_group": "C2/c", "property": "spin–orbit splittings at the band edges", "method": {"name": "r²SCAN with spin–orbit coupling", "program": "dft", "known_error": "In our tests on 11 semiconductors with no atom heavier than tellurium, r²SCAN's split-off energies were typically 5% under the measured ones (in Carrier and Wei, arXiv:cond-mat/0403409), while its gaps are usually too narrow, and its spin splittings have had only one test against measurement (Sakano et al., arXiv:1205.3005)."}, "notes": ["The bands, and so the gap, were made self-consistent with spin–orbit coupling, with no atom moved.", "The crystal has an inversion, which with time reversal keeps every level twofold, so no band's spins are split.", "Coordinates of k are in the reciprocal axes of the conventional cell.", "The remaining notes are on the crystal's structure and ground state.", "In our tests on oxides and fluorides of Cu or Ag that is beyond divalent, the gap in r²SCAN was typically 45 to 65% narrower than HSE06's, which may itself be too wide."], "structure": {"cell": {"a": 10.861, "b": 5.887, "c": 4.871, "beta": 112.76}, "sites": [["Li", "4e", 0, 0.1692, 0.25], ["Ag", "4c", 0.25, 0.25, 0], ["F", "8f", 0.1087, 0.1034, 0.6751], ["F", "8f", 0.1304, 0.3655, 0.1731]], "relaxed_in": "r²SCAN", "starting_structure": "a calculated one from the Materials Project"}, "values": {"r²SCAN_gap_without_the_coupling_eV": 1.79, "r²SCAN_gap_with_the_coupling_eV": 1.78, "valence_top_at": "zone-boundary point k = (1, 0, 0)", "conduction_bottom_at": "Γ", "valence_spin_splitting_meV": 0, "valence_spin_splitting_coefficient_α_eV_Å": 0, "conduction_spin_splitting_meV": 0, "conduction_spin_splitting_coefficient_α_eV_Å": 0}, "ground_state": {"method": "r²SCAN", "program": "dft", "energy_above_hull_meV_per_atom": 0, "magnetic_order": "none"}, "notes_on_the_results": {"notes": ["Without the coupling, neither edge is a threefold level that lies clear of the other bands, so no split-off energy is given."]}, "run_times": {"this_property": ["r²SCAN+SOC single point with band energies (12 atoms, 72 k-points, with a search for the band edges over many further k-points): 8 s on 16 vCPUs (AMD EPYC)."]}}